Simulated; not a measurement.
{"formula": "FePd3", "space_group": "Pm-3m", "property": "surface energy and work function", "of": {"face": "(1 1 0)", "termination": "half a plane of FePd, with 2 Pd at 1.37 Å beneath it as cut"}, "method": {"name": "r²SCAN on a slab", "program": "dft", "known_error": "In our r²SCAN tests on four faces of Fe and Ni, work functions were 0.25 to 1.0 eV too low, and Fe's mean surface energy matched measurement; other magnets' are untested."}, "notes": ["The slab was started in the crystal's magnetic order, and no other was tried at the face.", "The surface stress is rough: in our test on one face of a metal, it went from 0.8 to 1.9 N/m with the mesh and the thickness.", "The moments are sizes, for each element's outermost atoms, however deep those lie. Each is within a sphere whose radius is about 0.4 of its atom's shortest bond, so a change in that bond at the face changes the value by that alone.", "The cut leaves half of one plane on each side, and a face that ends in a whole plane can have very different values.", "The cut breaks 28.5 Fe–Pd (2.73 Å) and 28.5 Pd–Pd (2.73 Å) bonds per nm², for the two new faces together.", "The slab is bare and stoichiometric. A learned potential (PET-OMat) chose its cut and starting positions, from which r²SCAN relaxed it. A reconstruction may have been missed, and no other thickness was tried.", "The remaining notes are on the crystal's structure and ground state.", "r²SCAN puts the magnetic metals Cr, Fe and Co too low in energy beside many of their compounds, so one that has been made can seem unstable, most of all where that element is among its competing phases.", "r²SCAN can give a metal moments that are too large, or that the real one lacks, and can choose the wrong order."], "values": {"surface_energy_J_per_m2": 1.93, "work_function_eV": 4.62, "tensile_surface_stress_averaged_over_directions_N_per_m": 2.0, "outer_atoms_move_out_from_slab_middle_A": {"Fe": -0.3, "Pd": -0.1}, "moment_within_spheres_of_topmost_atoms_μB": {"Fe": 3.52, "Pd": 0.31}, "their_moment_within_spheres_in_the_crystal_μB": {"Fe": 3.57, "Pd": 0.35}}, "structure": {"cell": {"a": 3.861}, "sites": [["Fe", "1a", 0, 0, 0], ["Pd", "3c", 0, 0.5, 0.5]], "relaxed_in": "r²SCAN", "starting_structure": "a calculated one from the Materials Project", "slab": {"atoms": 32, "thickness_A": 10.9, "surface_cell": {"a": 5.46, "b": 7.72, "gamma": 90.0}}}, "ground_state": {"method": "r²SCAN", "program": "dft", "energy_above_hull_meV_per_atom": 2, "magnetic_order": "ferromagnetic"}, "notes_on_the_results": {"notes": ["Another cut of this face gives 1.86 J/m², as the mean of its two sides."]}, "run_times": {"this_property": ["The learned potential PET-OMat, first guess at the structure, which DFT may not use (4 atoms): 10 s on 4 vCPUs (AMD EPYC).", "The learned potential PET-OMat, screening and relaxations of candidate slabs, 3 runs (at most 96 atoms): from 19 s (1 face) to 69 s (8 faces) on 16 vCPUs, summing to 1.9 min.", "r²SCAN relaxation in a fixed cell, 4 runs (spin-polarised, cell with vacuum): from 54 s (20 atoms, 49 k-points, 4 steps) to 7.2 min (32 atoms, 35 k-points, 5 steps) on 16 vCPUs (AMD EPYC), summing to 14 min.", "r²SCAN single point, 5 runs (spin-polarised): from 36 s (20 atoms, 100 k-points, cell with vacuum) to 9.5 min (32 atoms, 70 k-points, cell with vacuum) on 16 vCPUs, summing to 14 min.", "r²SCAN single point, 3 runs (4 atoms, spin-polarised): from 53 s (3,000 k-points) to 2.9 min (3,360 k-points) on 4 vCPUs (AMD EPYC), summing to 4.8 min.", "Together these used 8.3 vCPU-hours.", "These runs were for 4 cuts of its faces together."]}}